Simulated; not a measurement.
{"formula": "Cd5MnCl12", "space_group": "C2/m", "property": "magnetocrystalline anisotropy and orbital moments", "method": {"name": "r²SCAN with spin–orbit coupling, in the projected form, by second variation", "program": "dft", "known_error": "On insulators with first-row d³ or high-spin d⁵ ions in our tests, it missed the measured anisotropy by up to 0.35 meV per magnetic atom. On eight of those in the DFT code, second variation missed by up to 0.13 meV, which was half of that crystal's measured value, and gave the wrong sign for one with a tiny anisotropy. r²SCAN has no unique form for spins that can tilt. On 60 random magnets with small cells, in the DFT code but with older PAW data and coarser k-meshes, the spin–orbit part in its multicollinear form, which we trust less, differed from the projected form's by a median of 21%, and had the other sign for 6. In the projected form, second variation came within 10% of self-consistent runs for 56 of the 58 of those that had both."}, "notes": ["These values belong to the calculated collinear order, which may well not be the real one, and another order would have others.", "The anisotropy is for 0 K, and includes the dipolar energy. We haven't tested the orbital moments against measurements.", "An element's sites are numbered as they come in the structure.", "The remaining notes are on the crystal's structure and ground state.", "In our tests on five chlorides and bromides, the gap in r²SCAN with a U was up to 1.5 eV too narrow.", "r²SCAN+U+rVV10 can choose the wrong magnetic order, or give one to a crystal that really has none."], "caution": "Some of these results are doubtful; see the notes after them.", "structure": {"cell": {"a": 6.596, "b": 11.425, "c": 11.841, "beta": 79.29}, "sites": [["Cd", "2a", 0, 0, 0], ["Cd", "4g", 0, 0.3333, 0], ["Cd", "4h", 0, 0.1667, 0.5], ["Mn", "2d", 0, 0.5, 0.5], ["Cl", "4i", 0.1359, 0, 0.6212], ["Cl", "4i", 0.2916, 0, 0.1245], ["Cl", "8j", 0.1215, 0.3381, 0.6212], ["Cl", "8j", 0.208, 0.1668, 0.8754]], "relaxed_in": "r²SCAN+U+rVV10 (U = 1.7 eV on Mn)", "starting_structure": "a calculated one from the Alexandria database"}, "values": {"anisotropy_constant_MJ_per_m3": 0.0, "anisotropy_energy_meV_per_magnetic_atom": 0.0, "hard_axis": "[1 0 −3]", "direction_is_clear_of_the_known_error": false, "spin_magnetisation_T": 0.13, "orbital_moments_μB": {"spins along b": {"Mn": 0.004}, "spins along a": {"Mn": 0.004}}}, "ground_state": {"method": "r²SCAN+U+rVV10", "program": "dft", "energy_above_hull_meV_per_atom": 2, "magnetic_order": "ferromagnetic", "kind_of_order_is_decided_in_this_method": false}, "notes_on_the_results": {"notes": ["Spin–orbit coupling is added to the collinear state by second variation. In r²SCAN the spin moments within atomic spheres are Mn 4.48, Cl1 0.03, Cl3 0.03 μB. This calculation leaves out the U, so its moments and gap differ from the ground state's. Without spin–orbit coupling, and on a rough k-mesh, the gap is about 3.2 eV.", "The easiest direction comes out as b. Spins along a cost 0.0000 meV per magnetic atom more, and along [1 0 −3], the hardest, 0.0209. The barrier between the first two is K = 0.0000 MJ/m³. K is too near its error, so which direction is easier isn't settled.", "In meV per magnetic atom, the energy along a less that along b is made of +0.0000 from spin–orbit coupling in second variation and +0.0000 from the dipolar fields between the atoms (without a sample's shape). Half the change in each element's spin–orbit energy is Cd +0.0000, Mn +0.0000, Cl +0.0000. That splits what two elements cause together equally between them, and would add up to the first part if second order were exact.", "Orbital moments are means over a site's atoms, projected on orthogonalised (Löwdin) atomic orbitals, in second variation, and positive where parallel to the atom's spin.", "The anisotropy field 2|K|/M would be 0.0001 T and the hardness 0.02, but no field, magnetic hardness or energy product is given as a value, since K's sign isn't settled.", "The dipolar part is summed over the spin density of the run without spin–orbit coupling. It leaves out each atom's field on itself, taking an atom to be all the points that lie nearest to it.", "In its projected form, r²SCAN sees the spin density only along the direction that is being tested, so a tilt of the spins away from that direction has no exchange field.", "By the DFT code's own check, second variation's spin–orbit part may be off even in sign, through terms of higher order in the coupling or too coarse a k-mesh.", "The finest k-mesh has 192 points, with a smearing of 0.05 eV. The directions are compared by their free energies at that smearing. The PAW data and the cutoff, of 528 eV, are the defaults of the DFT code.", "The remaining notes are on the crystal's structure and ground state.", "The magnetic order is undecided, since the lowest states are too close to rank with confidence."]}, "run_times": {"this_property": ["r²SCAN single point (18 atoms, 24 k-points, spin-polarised): 47 s on 4 vCPUs (Intel Xeon).", "NumPy and SciPy, dipolar sum over the spin density: 44 s on 4 vCPUs (Intel Xeon).", "r²SCAN single point with force-theorem magnetic anisotropy, continued from the converged state, 2 runs (18 atoms, 24 k-points, spin-polarised): 2.4 min and 7.5 min (192-point k-mesh for the non-self-consistent bands) on 4 vCPUs (Intel Xeon).", "Together these used 45 vCPU-minutes."]}}